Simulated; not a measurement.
{"formula": "Ti", "space_group": "P6_3/mmc", "property": "surface energy and work function", "of": {"face": "(0 0 0 1)", "termination": "Ti, with Ti at 2.32 Å beneath it as cut"}, "method": {"name": "r²SCAN on a slab", "program": "dft", "known_error": "In our r²SCAN tests, work functions were 0.2 eV too low on average and up to 0.7 (37 faces of 16 crystals), and five elements' mean surface energies within 21% of measurement; compounds' are untested."}, "notes": ["The surface stress is rough: in our test on one face of a metal, it went from 0.8 to 1.9 N/m with the mesh and the thickness.", "The cut breaks 40.2 Ti–Ti (2.87 Å) bonds per nm², for the two new faces together.", "The slab is bare and stoichiometric. A learned potential (PET-OMat) chose its cut and starting positions, from which r²SCAN relaxed it. A reconstruction may have been missed, and no other thickness was tried.", "The remaining notes are on the crystal's structure and ground state.", "A real form can lie above another if it is made at high pressure or temperature. DFT can also misrank two forms, as r²SCAN puts rutile above anatase, and hcp Co above bcc."], "caution": "The crystal's structure or ground state is in some doubt; see the notes after the results.", "values": {"surface_energy_J_per_m2": 2.2, "work_function_eV": 4.52, "tensile_surface_stress_averaged_over_directions_N_per_m": 0.5, "outer_atoms_move_out_from_slab_middle_A": {"Ti": -0.11}}, "measured": ["The measured work function is 4.33 ± 0.1 eV, at room temperature, by photoelectric yield, on a polycrystalline film (Eastman, Physical Review B, 1970).", "A measured value depends on the face, and on how clean and flat the surface was.", "Measured on Ti (P63/mmc): mean surface energy 1.7 J/m².", "Measured: work function 4.45 eV (hcp, (0001) face).", "Measured: work function 4.45 eV ((0001) face)."], "structure": {"cell": {"a": 2.936, "c": 4.638}, "sites": [["Ti", "2c", "1/3", "2/3", 0.25]], "relaxed_in": "r²SCAN", "starting_structure": "a measured one from the Crystallography Open Database", "slab": {"atoms": 6, "thickness_A": 13.9, "surface_cell": {"a": 2.94, "b": 2.94, "gamma": 120.0}}}, "ground_state": {"method": "r²SCAN", "program": "dft", "energy_above_hull_meV_per_atom": 22, "magnetic_order": "none"}, "notes_on_the_results": {"notes": ["The remaining notes are on the crystal's structure and ground state.", "The crystal lies 22 meV per atom above another structure of this formula, one from the Materials Project in space group P6/mmm."]}, "run_times": {"this_property": ["The learned potential PET-OMat, first guess at the structure, which DFT may not use (2 atoms): 8 s on 4 vCPUs (AMD EPYC).", "The learned potential PET-OMat, screening and relaxations of candidate slabs, 3 runs (at most 112 atoms): from 13 s (1 face) to 60 s (12 faces) on 16 vCPUs (AMD EPYC), summing to 90 s.", "r²SCAN relaxation in a fixed cell, 2 runs (cell with vacuum, 4 steps): 37 s (14 atoms, 91 k-points) and 47 s (12 atoms, 104 k-points) on 16 vCPUs (AMD EPYC).", "r²SCAN relaxation in a fixed cell (6 atoms, 169 k-points, cell with vacuum, 4 steps): 16 s on 4 vCPUs (Intel Xeon).", "r²SCAN single point, 2 runs (cell with vacuum): 14 s (12 atoms, 228 k-points) and 49 s (14 atoms, 190 k-points) on 16 vCPUs.", "r²SCAN single point, 4 runs: from 5 s (2 atoms, 5,054 k-points) to 31 s (2 atoms, 5,700 k-points) on 4 vCPUs (Intel Xeon), summing to 66 s.", "Together these used 69 vCPU-minutes.", "These runs were for 3 cuts of its faces together."]}}